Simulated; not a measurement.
{"formula": "Y2SiO5", "space_group": "C2/c", "property": "point defect", "of": {"defect": "Mg on Y's site", "site": ["Y", "8f", 0.1416, 0.1234, 0.8352]}, "method": {"name": "HSE06 supercell at one k-point, with the atoms relaxed from where r²SCAN left them after a search in PBEsol, and corrected for its size, with r²SCAN's changes of energy in a larger supercell of 192 atoms", "program": "VASP 6.6.1, with our DFT code for the band gap and the permittivities, and pydefect 0.10.1 for the correction", "known_error": "Only two deep acceptors' levels were checked, which were 0.06 and 0.13 eV deeper than measured; it binds localised holes less deeply than our study in r²SCAN, by up to 2 eV in the widest gaps; those tests had no larger supercell and no relaxation in the hybrid."}, "notes": ["This Mg has no valence electron left to give once the defect's charge is −1, so at +1 the further holes are on the host's atoms, some of which may have formed a new bond. Only the nearest neighbours are listed, so longer bonds may be left out. An element's sites are numbered in the order in which the structure lists them.", "The remaining notes are on the crystal's structure and ground state.", "The gap in r²SCAN is typically 20 to 30% too narrow, by our tests."], "caution": "Some of these results are doubtful; see the notes after them.", "values": {"host_band_gap_eV": 6.5, "stable_charges": [2, 1, -1], "transition_levels": [{"charges": "+2/+1", "above_valence_band_eV": 0.95, "below_conduction_band_eV": 5.55}, {"charges": "+1/-1", "above_valence_band_eV": 1.47, "below_conduction_band_eV": 5.03}]}, "structure": {"cell": {"a": 14.431, "b": 6.739, "c": 10.426, "beta": 122.2}, "sites": [["Y", "8f", 0.0367, 0.2446, 0.4653], ["Y", "8f", 0.1416, 0.1234, 0.8352], ["Si", "8f", 0.1814, 0.4094, 0.3075], ["O", "8f", 0.0178, 0.0954, 0.8974], ["O", "8f", 0.0898, 0.4978, 0.1415], ["O", "8f", 0.1191, 0.2133, 0.3206], ["O", "8f", 0.2036, 0.1466, 0.6751], ["O", "8f", 0.2005, 0.4319, 0.9371]], "relaxed_in": "r²SCAN", "starting_structure": "a measured one from the Crystallography Open Database"}, "ground_state": {"method": "r²SCAN", "program": "our DFT code", "energy_above_hull_meV_per_atom": 0, "magnetic_order": "none"}, "notes_on_the_results": {"notes": ["Charges from +3 to −1 were calculated, in a supercell of 96 atoms whose images lie 10.4 Å apart. There, at one mean-value k-point, away from Γ, VASP relaxed 87 defect structures with PBEsol, and then, with r²SCAN, the best at each charge that the defect held. A relaxation stops, often at its first step in the second functional, once it is predicted to gain under 4 meV more in the first or 8 meV in the second, and that gain is counted. One that runs out of steps may have up to 50 meV left. The size correction (after Kumagai and Oba) uses a static permittivity of 10.0 to 12.0 by axis. Each of two sites of Y had its own search through the charges. The numbers here are for the site Y2, on which the defect costs least in r²SCAN, to within 0.05 eV, at a charge of 0.", "VASP then relaxed the perfect cell and six of the defect's structures in HSE06, on the same lattice. The perfect cell's atoms moved by up to 0.06 Å, which gained 0.08 eV, and the defect's structures were given the same moves beforehand. The valence-band top is the perfect cell's highest level, moved by r²SCAN's step from its k-point to the true top. The gap of 6.50 eV is HSE06's by our DFT code on r²SCAN's structure, less the 0.01 eV by which relaxing narrowed it at the cell's k-point.", "With r²SCAN, VASP also relaxed the states that are stable or nearly so in a larger supercell, of 192 atoms whose images lie 13.5 Å apart, and corrected them likewise. That changed their energies by +0.30 eV at +3, −0.13 eV at +2, −0.14 eV at +1, −0.01 eV at 0 and +0.01 eV at −1. HSE06 wasn't run in that cell, and its energies at those charges are given the same changes.", "As the Fermi level rises through the gap, the defect's charge goes from +2 to +1, then −1. (+2/+1) lies 0.95 eV above the valence-band top and 5.55 eV below the conduction-band bottom. (+1/−1) lies 1.47 eV above the valence-band top and 5.03 eV below the conduction-band bottom. It takes more than one electron at once (negative U), and there the charge 0 lies 0.28 eV higher.", "Counting from the valence-band top, the study from r²SCAN's energies, in HSE06's gap of 6.51 eV on r²SCAN's structure, has (+2/0) unsettled at 0.96 eV; (0/−1) at 1.67 eV. That study's energy at a charge of 0 isn't plain r²SCAN's, whose self-interaction tends to spread a carrier. The trapped hole's energy is taken from its orbital, as calculated in the same structure without that carrier.", "At a charge of −1, it has 6 O at 2.14 to 2.30 Å, where Y had 6 O at 2.21 to 2.29 Å. At a charge of +1, it has 5 O at 1.98 to 2.22 Å, where Y had 6 O at 2.21 to 2.29 Å (of which 1 O is now 2.73 Å away), and lies 0.5 Å off the site, and one O atom has moved 1.5 Å off its site. At a charge of +2, with one unpaired electron and 95% of the atoms' spin on two O, it has 5 O at 1.96 to 2.23 Å, where Y had 6 O at 2.21 to 2.29 Å (of which 1 O is now 2.93 Å away), and lies 0.6 Å off the site, and one O atom has moved 1.5 Å off its site.", "At a charge of +3 it can rearrange, but the best such structure that was found misses being stable by 0.30 eV where it comes nearest: it has 5 O at 1.94 to 2.25 Å, where Y had 6 O at 2.21 to 2.29 Å (of which 1 O is now 3.15 Å away), and lies 0.8 Å off the site, and one O atom has moved 1.4 Å off its site.", "The defect's own relaxation in HSE06 gained 0.12 eV at +3, 0.05 eV at +2, 0.22 eV at +1, 0.03 eV at 0 and 0.02 eV at −1. With self-interaction taken out, the study in r²SCAN traps a hole 1.67 eV from the valence-band top, at a charge of 0. Methods can differ by half an eV or more on such a carrier, even on one structure.", "The following capture's numbers are only for information, and aren't settled, since one of its two states isn't counted as stable. At a charge of 0 the defect can capture an electron from the conduction-band bottom, which frees 5.30 eV. The atoms then move, by 3.7 amu^½ Å in mass-weighted distance, and give 1.73 eV to phonons, so the emission peaks at 3.58 eV. Of that relaxation, 0.37 eV is the correction for the cell's size, mostly for the ions' polarisation beyond it. The motion and its forces are only those within the cell. By the forces that set off that motion, the phonons' mean energy is 51 meV, and so the Huang–Rhys factor is 34. That makes the band 0.70 eV wide at half its height in the cold, and 0.80 eV at 300 K. The two states' parabolas cross 1.9 eV up, which is the classical barrier to capture without light. Any error in HSE06's gap passes into these energies. This capture is at the level (0/−1), 1.20 eV above the valence-band top and 5.30 eV below the conduction-band bottom. That isn't among the levels above, since the state at a charge of 0 misses being stable by 0.28 eV where it comes nearest. In that state, with one unpaired electron and 64% of the atoms' spin on one O, it has 6 O at 2.07 to 2.49 Å, where Y had 6 O at 2.21 to 2.29 Å.", "The levels on the other site are only for information, and are from r²SCAN's energies in the first supercell, counted from HSE06's valence-band top. On Y1 it costs 0.44 eV more in mid-gap, and has (+2/+1) at 0.95 eV; (+1/−1) at 1.39 eV.", "In the study in r²SCAN, the last hole at a charge of +2 is bound hardly more deeply, if at all, than one that traps itself in the perfect crystal, which gains 0.97 eV with its self-interaction avoided. So it may belong or pass to the host, and that charge may not be stable. HSE06 often makes so wide a gap too narrow, by a few tenths of an eV or, in the widest, by over 2 eV, so levels may lie further from one edge or both than is given, and one just inside the true gap may be missed."]}, "run_times": {"this_property": ["Our DFT code, r²SCAN single point (32 atoms, 30 k-points): 17 s on 4 vCPUs (Intel Xeon 6975P-C).", "Our DFT code, HSE06 single point with band energies (32 atoms, 16 k-points, bands at 4 k-points): 2.1 min on 16 vCPUs (AMD EPYC).", "Our DFT code, r²SCAN single point with band energies (32 atoms, 60 k-points, bands at 4 k-points): 10 s on 16 vCPUs (AMD EPYC).", "Our DFT code, r²SCAN DFPT Γ-point phonons, permittivity and Born charges with their ground state (32 atoms, 30 k-points, further k-points of its own for the field's response): 86 s on 16 vCPUs (AMD EPYC).", "pydefect, finite-size charge corrections, 105 runs: 1 to 4 s each on 4 vCPUs, summing to 4.2 min.", "Its runs, timed or not, include those on the perfect crystal, and the semilocal search for the defect's structures."]}}